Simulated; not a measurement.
{"formula": "La3Au4Zn2", "space_group": "Amm2", "property": "Mössbauer parameters", "of": {"nucleus": "197Au"}, "method": {"name": "r²SCAN", "program": "dft", "known_error": "Those of linear gold(I) were 11 to 38% too small, and those of square-planar gold(III) up to 1.9 mm/s off, most of all where the measured one is near zero."}, "notes": ["Spin–orbit coupling is left out, which can move the gradients at and beside Au. In our tests it moved some heavy elements' by next to nothing, and Bi's in Bi₂Se₃ by over half.", "The line was fitted to shifts from −1.47 to +2.45 mm/s, so one outside that range may be further off."], "caution": "The crystal's structure or ground state is in some doubt; see the notes after the results.", "values": {"sites": {"Au1": {"isomer_shift_mm_per_s": null, "quadrupole_splitting_mm_per_s": 1.43, "Vzz_1e21_V_per_m2": 13.0, "asymmetry": 0.5, "Vzz_axis": "along c"}, "Au2": {"isomer_shift_mm_per_s": null, "quadrupole_splitting_mm_per_s": 1.38, "Vzz_1e21_V_per_m2": 12.2, "asymmetry": 0.6, "Vzz_axis": "along a"}, "Au3": {"isomer_shift_mm_per_s": null, "quadrupole_splitting_mm_per_s": 3.02, "Vzz_1e21_V_per_m2": 27.5, "asymmetry": 0.48, "Vzz_axis": "along a"}}}, "structure": {"cell": {"a": 4.029, "b": 13.108, "c": 7.968}, "sites": [["La", "2a", 0, 0, 0], ["La", "4d", 0, 0.1924, 0.3803], ["Au", "2a", 0, 0, 0.6181], ["Au", "2b", 0.5, 0, 0.3237], ["Au", "4e", 0.5, 0.1768, 0.074], ["Zn", "4e", 0.5, 0.1238, 0.714]], "relaxed_in": "r²SCAN", "starting_structure": "a guess, made by putting other elements into another crystal's structure, and relaxing or resizing it with learned potentials"}, "ground_state": {"method": "r²SCAN", "program": "dft", "energy_above_hull_meV_per_atom": 36, "magnetic_order": "none"}, "notes_on_the_results": {"notes": ["The parameters are for atoms at rest. Velocities are for the γ ray of 77.3 keV. The splitting has the sign of eQVzz, for the ground level's tabulated quadrupole moment Q of +547 mb (Stone, IAEA, INDC(NDS)-0833, 2021). A site's number counts its element's sites in the structure's order.", "At Au1 the isomer shift comes out as +5.45 mm/s.", "At Au2 the isomer shift comes out as +5.29 mm/s.", "At Au3 the isomer shift comes out as +7.08 mm/s.", "By Löwdin's projections in the DFT code, Au1's d orbitals hold 9.66 electrons, and dxy + dx²−y² − (dxz + dyz)/2 − dz² is +0.02, with z along the axis of Vzz; Au2's d orbitals hold 9.64 electrons, and dxy + dx²−y² − (dxz + dyz)/2 − dz² is +0.01, with z along the axis of Vzz; Au3's d orbitals hold 9.58 electrons, and dxy + dx²−y² − (dxz + dyz)/2 − dz² is +0.02, with z along the axis of Vzz. These counts move charge from anions to cations, so they compare only between sites with like neighbours, and to about 0.03 electron. A positive imbalance makes Vzz more positive, but uneven p orbitals, which aren't counted, often outweigh it.", "The isomer shift is against a source in Pt, from the density at the nucleus by a straight line that is fitted to the measured shifts of 12 sites. It misses those by nearly a fifth of their range, so the shift isn't given as a value.", "The remaining notes are on the crystal's structure and ground state.", "The crystal lies 36 meV per atom above another structure of this formula, one from OQMD in space group C2/m."]}, "run_times": {"this_property": ["r²SCAN single point with electric field gradients (9 atoms, 1,920 k-points): 94 s on 16 vCPUs (Intel Xeon).", "r²SCAN single point with electric field gradients on a coarser k-mesh as a check (9 atoms, 864 k-points): 1.7 min on 4 vCPUs (Intel Xeon).", "r²SCAN single point (9 atoms, 420 k-points): 70 s on 4 vCPUs (Intel Xeon).", "Together these used 37 vCPU-minutes."]}}